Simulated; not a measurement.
{"formula": "FrMnFeF6", "space_group": "Imma", "property": "magnetic ordering temperature, exchange couplings and magnons", "method": {"name": "r²SCAN+U (U = 1.7 eV on Mn and 2.5 eV on Fe) fit to collinear orders' energies, with a classical Monte Carlo", "program": "The DFT code and UppASD 6.0.2", "known_error": "On oxides and fluorides with a U it was mostly too low, and came within a quarter of the measured ordering temperature for 7 of 9 in our first test but only 1 of 11 in a second, where it gave 0.1 to 2 times the measured one, and it was far too high for a ferromagnetic iodide."}, "notes": ["The couplings are from the energies of collinear orders, with the relaxed crystal held. 25 runs were made, in cells of up to 36 atoms. The k-meshes have 32 to 64 points.", "The Curie–Weiss temperature is much rougher than an ordering temperature, and can have the wrong sign where couplings compete.", "A coupling's neighbours are the number of such pairs that an atom of its first site has, on average.", "With the same couplings, quantum spins S would have mean-field and Curie–Weiss temperatures (S + 1)/S times as large as these classical ones.", "With a U the couplings and magnons may still be too strong. Classical spins order too low, which can hide that in the temperature.", "The values leave out spin–orbit coupling.", "The remaining notes are on the crystal's structure and ground state.", "Nearly all the compounds of Fr from which the hull is built are copies of like elements' compounds, so a missing competing phase is likelier than usual.", "In our tests on five chlorides and bromides, the gap in r²SCAN with a U was up to 1.5 eV too narrow. We have tested no fluoride, whose gap may be several eV too narrow.", "r²SCAN+U can choose the wrong magnetic order, or give one to a crystal that really has none."], "caution": "Some of these results are doubtful; see the notes after them.", "structure": {"cell": {"a": 7.544, "b": 7.519, "c": 10.63}, "sites": [["Fr", "4e", 0, 0.25, 0.6251], ["Mn", "4c", 0.25, 0.25, 0.25], ["Fe", "4a", 0, 0, 0], ["F", "4e", 0, 0.25, 0.3294], ["F", "4e", 0, 0.25, 0.9434], ["F", "16j", 0.1818, 0.0461, 0.1229]], "relaxed_in": "r²SCAN+U (U = 1.7 eV on Mn and 2.5 eV on Fe)", "starting_structure": "a guess, made by putting other elements into another crystal's structure, with its cell estimated from like compounds, by learned potentials and a fit to DFT's volumes"}, "values": {"curie_temperature_K": 109, "mean_field_temperature_K": 231, "curie_weiss_temperature_K": -433, "model_keeps_the_order": true, "magnon_bandwidth_meV": 31, "mean_spins_with_what_they_induce_μB": {"Mn": 5.0, "Fe": 5.0}, "chief_couplings": [{"pair": "Fe–Fe", "distance_Å": 3.76, "neighbours": 2, "spins": "parallel", "J_meV": -18.2}, {"pair": "Fe–Fe", "distance_Å": 6.52, "neighbours": 4, "spins": "parallel", "J_meV": -0.6}, {"pair": "Fe–Fe", "distance_Å": 7.52, "neighbours": 4, "spins": "parallel", "J_meV": -0.7}, {"pair": "Mn–Fe", "distance_Å": 3.76, "neighbours": 4, "spins": "opposed", "J_meV": -20.6}, {"pair": "Mn–Fe", "distance_Å": 6.52, "neighbours": 4, "spins": "opposed", "J_meV": -0.41}, {"pair": "Mn–Fe", "distance_Å": 6.52, "neighbours": 4, "spins": "opposed", "J_meV": -0.3}, {"pair": "Mn–Mn", "distance_Å": 3.77, "neighbours": 2, "spins": "parallel", "J_meV": -4.2}, {"pair": "Mn–Mn", "distance_Å": 6.51, "neighbours": 4, "spins": "parallel", "J_meV": -0.47}, {"pair": "Mn–Mn", "distance_Å": 7.52, "neighbours": 4, "spins": "parallel", "J_meV": -0.48}]}, "ground_state": {"method": "r²SCAN+U", "program": "dft", "energy_above_hull_meV_per_atom": 0, "magnetic_order": "ferrimagnetic"}, "notes_on_the_results": {"notes": ["They are fitted to E = −Σ J e·e over pairs of unit vectors, so a positive J favours parallel spins. There are 15 couplings, out to 7.5 Å, which take in those of longer bonds. Of the couplings, 6 are too small to tell from none, and taken as none. The fit misses the energies by 0.14 meV per spin, where those energies span 85 meV per spin.", "All of one atom's couplings add up to: Mn +73.0, Fe +43.9 meV. In such a sum each counts as positive where it favours this order. In the model, parallel spins lie 85 meV per spin above this order, with the structure held.", "In the model this order is stable against every small turn, so no spiral, canting or other order lies lower.", "Couplings that oppose this order cancel 31% of those that favour it. The Monte Carlo's figure is sensitive to errors in that share.", "The magnons are from linear spin-wave theory without anisotropy, and long waves travel at 12 km/s in the fastest direction and 3.7 in the slowest."]}, "run_times": {"this_property": ["r²SCAN+U single point, 2 runs (18 atoms, 4×4×4 k-mesh, spin-polarised): 2.6 to 3.1 min each on 4 vCPUs (Intel Xeon).", "r²SCAN+U single point, 23 runs (spin-polarised): from 33 s (18 atoms, 4×4×4 k-mesh) to 3.7 min (36 atoms, 32 k-points) on 16 vCPUs, summing to 37 min.", "UppASD, classical Heisenberg Monte Carlo temperature scan with the model's ground state and spin waves (4 spins and 44 couplings per cell, supercells of some thousands of spins): 19 s on 16 vCPUs (AMD EPYC).", "Together these used 10 vCPU-hours."]}}